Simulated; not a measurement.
{"material": "amorphous SiO₂/largely crystalline HfO₂ with an oxide layer of 75% Ca and 25% Sn", "family": "dipole layers between amorphous silica and largely crystalline hafnia", "design": {"dopant": "Sn", "codopant": "Ca", "share": 75}, "added_cations_1e14_per_cm2": {"Ca": 5.44, "Sn": 1.81}, "method": "Learned potentials made this structure. NEP89 quenched the two films, and PET-MAD relaxed them, and then, with every mass set to 25 u, melted the middle of the stack at 5000 K, held it at 3200 K for 4.5 ps, cooled it to 1400 K in 9 ps and then to 100 K, and relaxed it. r²SCAN at 500 eV (PAW, Γ point, dipole correction) then relaxed it for up to 12 steps, towards 0.12 eV/Å. Atoms tagged 0 stayed where the potentials put them, and those tagged 2 moved as one body. The undoped stacks' and crystalline oxides' values were calculated beforehand in the DFT code, with the same PAW files. A threshold shift is the vacuum step of a blank, which is the same stack with a layer of HfO₂, less this stack's.", "check_against_measurements": "This method missed its check: for six elements, differences between mean shifts were 0.32 V off, where 0.25 was allowed and predicting no change gives 0.44. That supports a large change's direction, and not its size. The other quantities are unchecked. No measured shift was compared for Ca. No measured shift was compared for Sn.", "limits": "There is no silicon channel, gate metal or fixed charge, and the layer was put at the interface by hand. The potentials have no explicit long-range electrostatics. PET-MAD's energies favour large dipoles more than r²SCAN's do, so it probably exaggerates differences between layers. The slab's free faces can set its gap. The melt's height is fixed by an assumed volume for each oxide, which the added thickness mostly repeats.", "note": "This is one small glass. Its step scatters from glass to glass by 0.6 to 1.2 V, depending on the layer, so only the mean of many is a prediction. A state's shares are as the DFT code divides it among the atoms, and another division would give other shares.", "zero_of_the_shifts": "The blank only adds HfO₂ to HfO₂, which should shift nothing, yet its vacuum step lies 0.26 ± 0.05 V from that of the stack with no layer, for an unknown cause. So the zero of these shifts is unsure by about that much, and those from the blank were mostly more negative than the measured ones.", "threshold_shift_of_all_cells_V": {"mean": -0.666, "standard_error": 0.08, "cells": 123, "mean_from_the_stack_with_no_layer": -0.394}, "r2SCAN": {"vacuum_step_hafnia_less_silica_eV": -0.701, "slab_gap_eV": 2.863, "highest_filled_state_shares": {"O": 0.93, "Si": 0.01, "Hf": 0.03, "Sn": 0.0, "Ca": 0.02}, "lowest_empty_state_shares": {"O": 0.58, "Si": 0.07, "Hf": 0.0, "Sn": 0.35, "Ca": 0.01}, "threshold_shift_V": -0.888, "largest_force_left_eV_per_angstrom": 0.251, "dopants": {"Ca": {"effective_coordination_number": 4.53, "oxygen_bond_angstrom": 2.333, "share_of_its_oxygens_on_Si": 0.52, "share_of_its_oxygens_on_Hf": 0.52}, "Sn": {"effective_coordination_number": 4.56, "oxygen_bond_angstrom": 2.032, "share_of_its_oxygens_on_Si": 0.64, "share_of_its_oxygens_on_Hf": 0.27}}, "Si_O_Si_bridges": 41, "oxygens_on_one_Si": 14, "O_O_bonds": 0}, "structure_from_the_learned_potentials": {"cell_angstrom": [10.5, 10.5, 29.0], "elements": "O Si O O Si O O O O O O O Si Si O O Si Si O O Si O O O O O O Si Si O Si Si O Si Si Si O Si O O O Si Si O O O O O Si Si O O Si Si O O O O O O Si O O O O Si O O O O Si O O O O Hf O O Hf O O O O O O O Hf O O O O O O Hf O O O O Hf O O O Hf Hf O O Hf Hf O O O O O O O O Hf O Hf O Hf Hf O Hf O Hf O Hf O Hf Hf O Hf O O Hf O Hf Hf O O Hf O Hf Sn O O O O Ca Sn O Ca O Ca Ca O Ca O Ca O O", "tags": "111010100010011100000100100111111011000101011111000100100001010010110010122222112211112221212122112212111122211111121222122221212111212122211211111111111111111111", "positions_angstrom": [[2.199, 4.788, 10.222], [4.507, 6.494, 12.723], [1.052, 3.939, 12.382], [10.174, 3.996, 5.361], [9.355, 2.681, 16.171], [6.128, 1.006, 5.839], [5.126, 1.319, 10.27], [4.032, 7.667, 8.462], [0.287, 7.834, 7.677], [8.171, 8.088, 8.026], [5.004, 0.195, 12.868], [9.475, 1.37, 5.752], [5.433, 10.312, 6.733], [3.198, 3.716, 9.542], [9.804, 8.397, 10.021], [0.841, 1.277, 12.445], [9.619, 8.668, 8.426], [2.504, 10.096, 6.994], [2.319, 4.42, 5.739], [2.261, 8.677, 6.192], [0.765, 8.012, 6.132], [6.49, 7.209, 9.87], [1.303, 0.606, 6.622], [10.314, 9.224, 5.521], [8.646, 7.184, 12.158], [5.412, 8.695, 6.415], [7.575, 3.194, 5.663], [0.829, 4.881, 11.029], [5.01, 9.242, 12.294], [4.575, 3.785, 10.432], [7.288, 7.515, 13.013], [4.821, 2.563, 11.471], [10.19, 4.294, 10.02], [4.936, 7.294, 7.158], [1.846, 2.522, 12.82], [1.232, 10.168, 12.687], [6.409, 2.52, 7.965], [6.594, 1.3, 9.026], [6.242, 6.45, 7.605], [2.598, 2.197, 9.434], [8.523, 5.543, 8.585], [10.017, 7.76, 11.497], [10.264, 0.127, 6.406], [7.738, 1.194, 10.069], [1.471, 10.009, 14.256], [2.353, 9.905, 11.542], [3.281, 2.239, 12.029], [4.676, 9.097, 10.625], [9.132, 2.937, 6.069], [0.816, 5.0, 5.993], [6.099, 10.469, 8.216], [2.17, 2.675, 14.386], [6.217, 2.586, 6.34], [9.75, 4.507, 8.458], [10.132, 1.219, 16.093], [9.269, 3.171, 7.673], [0.504, 5.069, 7.591], [4.152, 6.164, 6.281], [0.719, 6.55, 5.429], [4.251, 8.088, 13.126], [3.755, 4.588, 6.512], [4.273, 6.566, 11.067], [2.544, 9.824, 8.587], [3.454, 4.271, 8.076], [0.498, 6.436, 11.474], [7.463, 6.754, 8.598], [10.311, 4.053, 16.159], [5.99, 2.655, 12.527], [3.888, 0.28, 6.592], [4.923, 3.544, 6.013], [4.862, 7.565, 9.941], [9.679, 10.195, 7.868], [3.913, 0.802, 19.927], [2.746, 2.495, 21.619], [0.02, 2.487, 21.814], [4.15, 7.737, 22.109], [2.778, 0.738, 23.57], [8.03, 0.739, 23.571], [0.026, 4.292, 18.325], [3.895, 7.675, 19.938], [0.014, 5.984, 21.818], [8.024, 4.238, 23.585], [1.433, 4.262, 19.792], [3.928, 4.227, 19.985], [4.894, 0.632, 16.06], [6.622, 4.238, 19.844], [9.397, 4.234, 22.11], [2.774, 4.236, 23.58], [0.339, 0.732, 23.629], [1.113, 2.478, 18.002], [2.737, 5.981, 21.622], [6.621, 7.787, 19.485], [7.987, 5.981, 21.624], [7.755, 6.014, 19.501], [7.997, 2.497, 21.624], [0.021, 9.482, 21.81], [6.339, 2.567, 17.91], [6.442, 5.821, 17.838], [1.488, 2.486, 23.202], [8.027, 7.735, 23.575], [1.175, 5.931, 17.883], [5.585, 7.741, 23.639], [5.108, 7.636, 18.097], [10.473, 0.727, 18.272], [3.839, 2.538, 17.945], [9.165, 4.199, 19.934], [4.15, 4.238, 22.109], [6.739, 2.49, 23.206], [5.266, 9.486, 21.818], [3.915, 5.917, 17.978], [9.152, 0.806, 19.894], [10.11, 7.559, 16.114], [9.124, 7.736, 19.904], [9.226, 9.513, 17.975], [4.012, 9.474, 18.105], [0.335, 7.735, 23.634], [5.189, 4.228, 18.413], [5.59, 0.738, 23.632], [9.402, 7.733, 22.106], [5.583, 4.238, 23.638], [7.801, 9.5, 19.423], [4.156, 0.74, 22.106], [2.775, 7.734, 23.577], [6.734, 5.987, 23.21], [5.271, 2.49, 21.816], [7.73, 2.499, 19.496], [5.263, 5.989, 21.823], [2.539, 9.498, 19.468], [2.744, 9.485, 21.621], [2.518, 6.038, 19.485], [10.418, 7.722, 18.058], [1.384, 0.711, 19.781], [1.487, 9.482, 23.202], [8.063, 3.057, 15.327], [7.996, 9.485, 21.622], [2.514, 2.476, 19.52], [0.333, 4.233, 23.636], [9.407, 0.734, 22.104], [6.737, 9.486, 23.204], [6.632, 0.73, 19.679], [5.25, 7.911, 16.105], [1.483, 5.982, 23.206], [9.132, 5.956, 18.031], [5.152, 0.795, 18.21], [6.179, 9.541, 15.622], [7.702, 7.85, 14.544], [6.162, 6.329, 12.947], [6.645, 8.847, 12.288], [7.439, 0.178, 14.63], [1.878, 4.862, 14.829], [3.212, 0.4, 10.072], [10.492, 9.052, 12.415], [2.373, 0.829, 15.807], [1.395, 7.802, 19.551], [7.256, 0.694, 12.205], [8.47, 6.002, 15.878], [1.261, 9.719, 17.713], [9.68, 9.509, 15.137], [6.58, 9.709, 17.66], [6.12, 2.165, 14.796], [3.572, 5.518, 13.539], [9.041, 2.6, 17.864]]}, "structure_after_r2SCAN": {"cell_angstrom": [10.5, 10.5, 29.0], "elements": "O Si O O Si O O O O O O O Si Si O O Si Si O O Si O O O O O O Si Si O Si Si O Si Si Si O Si O O O Si Si O O O O O Si Si O O Si Si O O O O O O Si O O O O Si O O O O Si O O O O Hf O O Hf O O O O O O O Hf O O O O O O Hf O O O O Hf O O O Hf Hf O O Hf Hf O O O O O O O O Hf O Hf O Hf Hf O Hf O Hf O Hf O Hf Hf O Hf O O Hf O Hf Hf O O Hf O Hf Sn O O O O Ca Sn O Ca O Ca Ca O Ca O Ca O O", "tags": "111010100010011100000100100111111011000101011111000100100001010010110010122222112211112221212122112212111122211111121222122221212111212122211211111111111111111111", "positions_angstrom": [[2.225, 4.83, 10.187], [4.75, 6.535, 12.726], [1.13, 3.91, 12.298], [10.174, 3.996, 5.361], [9.79, 3.897, 15.664], [6.128, 1.006, 5.839], [5.227, 1.351, 10.239], [4.032, 7.667, 8.462], [0.287, 7.834, 7.677], [8.171, 8.088, 8.026], [5.182, 0.166, 13.054], [9.475, 1.37, 5.752], [5.433, 10.312, 6.733], [3.203, 3.743, 9.53], [9.784, 8.39, 10.01], [0.966, 1.31, 12.306], [9.619, 8.668, 8.426], [2.504, 10.096, 6.994], [2.319, 4.42, 5.739], [2.261, 8.677, 6.192], [0.765, 8.012, 6.132], [6.518, 7.219, 9.864], [1.303, 0.606, 6.622], [10.314, 9.224, 5.521], [8.845, 7.399, 12.347], [5.412, 8.695, 6.415], [7.575, 3.194, 5.663], [0.857, 4.878, 11.009], [5.083, 9.304, 12.228], [4.624, 3.838, 10.329], [7.392, 7.86, 12.942], [4.899, 2.658, 11.383], [10.21, 4.282, 10.006], [4.936, 7.294, 7.158], [1.962, 2.56, 12.769], [1.452, 10.237, 12.579], [6.409, 2.52, 7.965], [6.594, 1.3, 9.026], [6.242, 6.45, 7.605], [2.627, 2.215, 9.402], [8.523, 5.543, 8.585], [10.163, 7.821, 11.478], [10.264, 0.127, 6.406], [7.86, 1.232, 9.907], [1.732, 10.169, 14.119], [2.691, 10.02, 11.56], [3.407, 2.274, 11.941], [4.736, 9.14, 10.561], [9.132, 2.937, 6.069], [0.816, 5.0, 5.993], [6.099, 10.469, 8.216], [2.407, 2.618, 14.286], [6.217, 2.586, 6.34], [9.75, 4.507, 8.458], [10.388, 2.39, 15.616], [9.269, 3.171, 7.673], [0.504, 5.069, 7.591], [4.152, 6.164, 6.281], [0.719, 6.55, 5.429], [4.383, 8.115, 13.05], [3.755, 4.588, 6.512], [4.382, 6.562, 11.086], [2.544, 9.824, 8.587], [3.454, 4.271, 8.076], [0.527, 6.436, 11.413], [7.463, 6.754, 8.598], [10.866, 5.156, 15.654], [6.153, 2.784, 12.312], [3.888, 0.28, 6.592], [4.923, 3.544, 6.013], [4.894, 7.578, 9.936], [9.679, 10.195, 7.868], [4.402, 2.091, 19.324], [3.218, 3.705, 21.03], [0.492, 3.697, 21.225], [4.622, 8.946, 21.521], [3.25, 1.948, 22.982], [8.502, 1.948, 22.982], [0.44, 5.489, 17.846], [4.349, 8.902, 19.328], [0.486, 7.193, 21.23], [8.496, 5.447, 22.996], [1.886, 5.446, 19.262], [4.394, 5.398, 19.4], [5.47, 1.708, 15.526], [7.067, 5.424, 19.227], [9.869, 5.444, 21.521], [3.246, 5.445, 22.991], [0.811, 1.942, 23.04], [1.551, 3.703, 17.442], [3.209, 7.191, 21.033], [7.052, 8.96, 19.042], [8.459, 7.191, 21.035], [8.165, 7.203, 18.934], [8.469, 3.707, 21.035], [0.493, 10.691, 21.222], [6.755, 3.746, 17.296], [6.802, 7.105, 17.312], [1.96, 3.696, 22.613], [8.499, 8.944, 22.986], [1.558, 7.135, 17.395], [6.057, 8.951, 23.05], [5.536, 8.813, 17.59], [10.92, 1.912, 17.691], [4.226, 3.856, 17.24], [9.603, 5.381, 19.41], [4.622, 5.448, 21.52], [7.211, 3.699, 22.618], [5.738, 10.696, 21.229], [4.296, 7.075, 17.418], [9.621, 2.033, 19.305], [10.388, 8.729, 15.664], [9.574, 8.927, 19.301], [9.603, 10.75, 17.383], [4.307, 10.777, 17.521], [0.807, 8.945, 23.045], [5.617, 5.449, 17.807], [6.062, 1.948, 23.043], [9.874, 8.942, 21.518], [6.055, 5.447, 23.049], [8.22, 10.644, 18.842], [4.628, 1.949, 21.517], [3.247, 8.944, 22.988], [7.206, 7.196, 22.621], [5.743, 3.7, 21.228], [8.16, 3.687, 18.924], [5.735, 7.199, 21.234], [2.922, 10.682, 18.933], [3.216, 10.695, 21.032], [2.945, 7.225, 18.924], [10.836, 8.885, 17.54], [1.849, 1.916, 19.174], [1.959, 10.692, 22.613], [8.561, 4.393, 14.793], [8.468, 10.695, 21.033], [2.99, 3.686, 18.927], [0.805, 5.443, 23.047], [9.879, 1.944, 21.515], [7.209, 10.696, 22.615], [7.101, 1.883, 19.007], [5.127, 9.203, 15.629], [1.955, 7.191, 22.617], [9.524, 7.051, 17.476], [5.599, 1.965, 17.594], [6.503, 10.447, 15.007], [7.642, 8.546, 14.382], [6.417, 6.55, 12.918], [6.735, 9.025, 12.007], [7.93, 1.009, 14.182], [2.738, 4.557, 15.334], [3.314, 0.449, 9.971], [10.798, 9.12, 12.219], [3.352, 0.487, 15.327], [1.837, 8.979, 19.065], [7.444, 0.89, 12.0], [9.207, 6.954, 15.24], [1.607, 10.775, 17.186], [10.024, 10.731, 14.924], [6.896, 10.616, 17.119], [6.709, 3.275, 14.452], [4.09, 5.423, 13.635], [9.451, 3.881, 17.33]]}, "run_times": ["melt and quench of 2 cells with the learned potential PET-MAD, 64 runs (162 atoms): 1,901 to 6,134 s each on 4 vCPUs (AMD EPYC, Intel Xeon).", "r²SCAN relaxation, 128 runs (162 atoms): 123 to 1,045 s each on 16 vCPUs (AMD EPYC, Intel Xeon).", "HSE06 single point, 4 runs (162 atoms): 644 to 1,051 s each on 16 vCPUs (Intel Xeon)."]}